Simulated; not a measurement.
{"formula": "ScZrCoRu", "space_group": "F-43m", "property": "magnetocrystalline anisotropy and orbital moments", "method": {"name": "r²SCAN with spin–orbit coupling, in the projected form, by second variation, summed by tetrahedra", "program": "dft", "known_error": "On 20 ferromagnetic metals in our tests, given their measured structures and orders, it had the measured easy direction for 16 and the anisotropy constant within a factor of two for 10, but another order can reverse its sign. r²SCAN has no unique form for spins that can tilt. On 60 random magnets with small cells, in the DFT code but with smearing, older PAW data and coarser k-meshes, the spin–orbit part in its multicollinear form, which we trust less, differed from the projected form's by a median of 21%, and had the other sign for 6. In the projected form, second variation came within 10% of self-consistent runs for 56 of the 58 of those that had both."}, "notes": ["The anisotropy is for 0 K, and includes the dipolar energy. We haven't tested the orbital moments against measurements.", "The remaining notes are on the crystal's structure and ground state.", "r²SCAN puts the magnetic metals Cr, Fe and Co too low in energy beside many of their compounds, so one that has been made can seem unstable, most of all where that element is among its competing phases.", "r²SCAN can give a metal moments that are too large, or that the real one lacks, and can choose the wrong order."], "structure": {"cell": {"a": 6.407}, "sites": [["Sc", "4a", 0, 0, 0], ["Zr", "4b", 0.5, 0.5, 0.5], ["Co", "4c", 0.25, 0.25, 0.25], ["Ru", "4d", 0.75, 0.75, 0.75]], "relaxed_in": "r²SCAN", "starting_structure": "a calculated one from the Alexandria database"}, "values": {"anisotropy_constant_MJ_per_m3": -0.68, "anisotropy_energy_meV_per_magnetic_atom": -0.28, "easy_plane_at_right_angles_to": "c", "direction_is_clear_of_the_k_point_error": true, "orbital_moments_μB": {"spins along c": {"Co": 0.045, "Ru": 0.005}, "spins along a": {"Co": 0.045, "Ru": 0.005}}}, "ground_state": {"method": "r²SCAN", "program": "dft", "energy_above_hull_meV_per_atom": 11, "magnetic_order": "antiferromagnetic"}, "notes_on_the_results": {"notes": ["In the calculated order, spins are opposed in 2/3 of the Co–Co pairs at 4.53 Å and in none at 6.41 Å. The real crystal's pattern can be another.", "Spin–orbit coupling is added to the collinear state by second variation. In r²SCAN the spin moments within atomic spheres are Co ±1.33, Ru ±0.14 μB.", "The spins lie in the plane at right angles to c. Along c they cost 0.278 meV per magnetic atom more, so K = −0.68 MJ/m³, to within about 0.01 from the k-points and how they are summed. The order has less symmetry than the crystal, and this is for the domain whose spins are reversed by the shortest step along [011] and kept by that along [110].", "In meV per magnetic atom, the energy along a less that along c is made of −0.270 from spin–orbit coupling in second variation with smearing, −0.005 from removing the smearing and −0.003 from the dipolar fields between the atoms (without a sample's shape). Half the change in each element's spin–orbit energy is Sc +0.011, Zr +0.065, Co −0.030, Ru −0.313. That splits what two elements cause together equally between them, and would add up to the first part if second order were exact.", "Orbital moments are means over a site's atoms, projected on orthogonalised (Löwdin) atomic orbitals, in second variation, and positive where parallel to the atom's spin.", "The dipolar part is summed over the spin density of the run without spin–orbit coupling. It leaves out each atom's field on itself, taking an atom to be all the points that lie nearest to it.", "In its projected form, r²SCAN sees the spin density only along the direction that is being tested, so a tilt of the spins away from that direction has no exchange field.", "The finest k-mesh has 2,048 points. The directions' energies are summed on it by tetrahedra, which have no smearing but converge more slowly with the k-mesh. The density, the spin and orbital moments and the elements' shares have a Gaussian smearing of 0.1 eV. The PAW data and the cutoff, of 561 eV, are the defaults of the DFT code."]}, "run_times": {"this_property": ["r²SCAN single point (8 atoms, 256 k-points, spin-polarised): 18 s on 4 vCPUs (Intel Xeon).", "NumPy and SciPy, dipolar sum over the spin density: 2 s on 4 vCPUs (Intel Xeon).", "r²SCAN single point with force-theorem magnetic anisotropy, continued from the converged state (8 atoms, 256 k-points, 2,048-point k-mesh for the non-self-consistent bands, spin-polarised): 2.5 min on 4 vCPUs (Intel Xeon).", "Together these used 12 vCPU-minutes."]}}